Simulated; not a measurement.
{"formula": "Sc2Pt2GeSi3", "space_group": "Cm", "property": "plasma frequency and Fermi velocity", "method": {"name": "r²SCAN", "program": "The DFT code and BoltzTraP2 26.3.1", "known_error": "In our tests on 28 metals, its plasma frequencies missed the measured ones by 13% in the median and were mostly too high, most of all in the magnets Fe and FeSn, at 1.7 and 2.6 times the measured."}, "notes": ["BoltzTraP2 interpolated the bands from 1214 irreducible k-points. The sums over the Fermi surface are at 300 K, without spin–orbit coupling. The plasma frequency is Drude's, unscreened. All electrons are taken to have one mean free path λ, which isn't calculated. Correlations that make electrons heavier are left out."], "structure": {"cell": {"a": 10.311, "b": 4.011, "c": 6.37, "beta": 97.27}, "sites": [["Sc", "2a", 0, 0, 0], ["Sc", "2a", 0.179, 0, 0.5021], ["Pt", "2a", 0.2678, 0, 0.02], ["Pt", "2a", 0.8944, 0, 0.4996], ["Ge", "2a", 0.5134, 0, 0.6985], ["Si", "2a", 0.4723, 0, 0.2972], ["Si", "2a", 0.7059, 0, 0.2088], ["Si", "2a", 0.7514, 0, 0.7936]], "relaxed_in": "r²SCAN", "starting_structure": "a calculated one from the Open Quantum Materials Database"}, "values": {"plasma_frequency_eV": 3.13, "rms_fermi_velocity_1e5_m_per_s": 5.01, "resistivity_times_mean_free_path_1e-16_ohm_m2": 26.9, "lowest_plasma_frequency_eV": 3.03, "highest_plasma_frequency_eV": 3.26, "resistivity_times_mean_free_path_along_best_axis_1e-16_ohm_m2": 25.5, "resistivity_times_mean_free_path_along_worst_axis_1e-16_ohm_m2": 29.9}, "ground_state": {"method": "r²SCAN", "program": "dft", "energy_above_hull_meV_per_atom": 124, "magnetic_order": "none"}, "notes_on_the_results": {"notes": ["The plasma frequency is 3.26 eV at 4° from c, 3.08 at 4° from the normal to the bc plane and 3.03 along b, with a root mean square of 3.13. On their own k-mesh, these sums have 0.24 states per eV and atom at the Fermi level.", "The resistivity times λ is 25.5 × 10⁻¹⁶ Ω m² at 8° from [101], 25.8 at 19° from [10−1] and 29.9 along b, with a harmonic mean of 26.9."]}, "run_times": {"this_property": ["r²SCAN single point with band energies, 5 runs (8 atoms, 360 k-points): from 18 s (bands at 164 k-points) to 53 s (bands at 320 k-points) on 16 vCPUs (Intel Xeon), summing to 2.8 min.", "BoltzTraP2, band interpolation and Boltzmann transport, 3 runs (8 atoms): from 4 s (3 bands, 473 irreducible k-points) to 7 s (4 bands, 1,214 irreducible k-points) on 4 vCPUs (AMD EPYC), summing to 16 s.", "Together these used 46 vCPU-minutes."]}}